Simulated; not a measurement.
{"formula": "La2YRhO6", "space_group": "P2_1/c", "property": "band gap", "method": {"name": "HSE06, without phonons or spin–orbit coupling, but for the values that name the coupling", "program": "dft"}, "notes": ["If this gap lies between the filled and the empty d levels of Rh, excitations within that shell can absorb light far below it.", "Coordinates of k are in the reciprocal axes of the conventional cell."], "structure": {"cell": {"a": 5.712, "b": 5.904, "c": 9.88, "beta": 124.25}, "sites": [["La", "4e", 0.2673, 0.0536, 0.7509], ["Y", "2a", 0, 0, 0], ["Rh", "2d", 0.5, 0, 0.5], ["O", "4e", 0.1536, 0.0382, 0.2612], ["O", "4e", 0.2649, 0.6949, 0.0554], ["O", "4e", 0.3678, 0.2098, 0.0563]], "relaxed_in": "r²SCAN", "starting_structure": "a calculated one from the Alexandria database"}, "values": {"band_gap_eV": 3.63, "gap_type": "indirect", "valence_top_at": "zone-boundary point k = (0.5, 0.5, −0.5)", "conduction_bottom_at": "Γ", "least_direct_gap_eV": 3.73, "least_direct_gap_at": "Γ", "band_gap_with_spin_orbit_eV": 3.61}, "ground_state": {"method": "r²SCAN", "program": "dft", "energy_above_hull_meV_per_atom": 32, "band_gap_eV": 2.1, "magnetic_order": "none"}, "notes_on_the_results": {"notes": ["The gap with spin–orbit coupling is HSE06's, less the 0.02 eV that the coupling takes from the gap in r²SCAN on this structure."], "on_the_method": {"known_error": "In our tests on 13 compounds of Ru, Rh or Os without moments, to which it gave under 2.3 eV, HSE06's gap was always wider than the measured one, by 0.35 eV on average."}}, "run_times": {"this_property": ["HSE06 single point with band energies (20 atoms, 36 k-points, bands at 9 k-points): 39 s on 16 vCPUs (AMD EPYC).", "r²SCAN+SOC single point with band energies (20 atoms, 36 k-points, with a search for the band edges over many further k-points): 32 s on 16 vCPUs (AMD EPYC).", "Together these used 19 vCPU-minutes.", "Of these, the runs added for a study of the band edges with spin–orbit coupling (methods run: r²SCAN+SOC) used 8.5 vCPU-minutes.", "A calculation may also rest on runs that weren't added for it."]}}